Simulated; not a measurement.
{"formula": "MoSe2", "space_group": "P6_3/mmc", "property": "point defect", "of": {"defect": "F on Se's site"}, "method": {"name": "DD-RSH-CAM supercell at one k-point, with the atoms relaxed from where r²SCAN+rVV10 left them after a search in PBEsol, and corrected for its size, with r²SCAN+rVV10's changes of energy in a larger supercell of 114 atoms", "program": "VASP 6.6.1, with our DFT code for the band gap and the permittivities, and pydefect 0.10.1 for the correction", "known_error": "Seventeen donors' levels were 0.19 eV from measured ones on average, but the six deeper than 0.1 eV were 0.4 off and the worst 1.7; those tests had no larger supercell and no relaxation in the hybrid."}, "notes": ["Charges from +1 to −1 were calculated, in a supercell of 54 atoms whose images lie 9.9 Å apart. There, at one mean-value k-point, away from Γ, VASP relaxed eight defect structures with PBEsol, and then, with r²SCAN+rVV10, the best at each charge that the defect held. A relaxation stops, often at its first step in the second functional, once it is predicted to gain under 4 meV more in the first or 8 meV in the second, and that gain is counted. One that runs out of steps may have up to 50 meV left. The size correction (after Kumagai and Oba) uses a static permittivity of 6.8 to 16.4 by axis.", "Only the nearest neighbours are listed, so longer bonds may be left out."], "caution": "The crystal's structure or ground state is in some doubt; see the notes after the results.", "values": {"host_band_gap_eV": 1.38, "stable_charges": [1, 0], "transition_levels": [{"charges": "+1/0", "above_valence_band_eV": 0.53, "below_conduction_band_eV": 0.86}], "capture_of_a_carrier": {"charge_before": 1, "captures": "electron", "zero_phonon_line_eV": 0.86, "relaxation_energy_eV": 0.33, "mean_phonon_energy_meV": 14, "huang_rhys_factor": 23.2, "classical_barrier_to_nonradiative_capture_eV": 0.21, "emission_peak_if_radiative_eV": 0.53, "emission_width_at_300_K_eV": 0.31}}, "structure": {"cell": {"a": 3.305, "c": 13.092}, "sites": [["Mo", "2c", "1/3", "2/3", 0.25], ["Se", "4f", "1/3", "2/3", 0.6234]], "relaxed_in": "r²SCAN+rVV10", "starting_structure": "a calculated one from the Materials Project"}, "ground_state": {"method": "r²SCAN+rVV10", "program": "our DFT code", "energy_above_hull_meV_per_atom": 0, "magnetic_order": "none"}, "notes_on_the_results": {"notes": ["VASP then relaxed the perfect cell and four of the defect's structures in DD-RSH-CAM, on the same lattice but without dispersion forces. The perfect cell's atoms moved by up to 0.03 Å, which gained 0.26 eV, and the defect's structures were given the same moves beforehand. The valence-band top is the perfect cell's highest level, moved by r²SCAN's step from its k-point to the true top. The gap of 1.38 eV is DD-RSH-CAM's by our DFT code on r²SCAN's structure, plus the 0.02 eV by which relaxing widened it at the cell's k-point. DD-RSH-CAM's share of exact exchange falls from 100% at short range to 8% at long range, which is the inverse of the crystal's electronic permittivity, and is half way between at 0.4 Å. Where a band edge is made of d levels whose shell isn't full, DD-RSH-CAM's gap can be far too wide: by 1 to 3 eV in the monoxides from MnO to NiO (Liu et al., 2020, J. Phys.: Condens. Matter 32, 015502). In our tests it is 0.7 eV too wide in TiO₂, whose shell is empty, and in LiCoO₂, whose cobalt has no moment, it is 6.5 eV where HSE06 gives 4.2.", "With r²SCAN+rVV10, VASP also relaxed the states that are stable or nearly so in a larger supercell, of 114 atoms whose images lie 14.4 Å apart, and corrected them likewise. That changed their energies by −0.09 eV at +1, +0.01 eV at 0 and −0.06 eV at −1. DD-RSH-CAM wasn't run in that cell, and its energies at those charges are given the same changes. A still larger cell might move a level by up to as much again, either way.", "As the Fermi level rises through the gap, the defect's charge goes from +1 to 0. (+1/0) lies 0.53 eV above the valence-band top and 0.86 eV below the conduction-band bottom. No negative state was found to be stable in the gap (though the crossing (0/−1) lies only 0.03 eV inside the conduction band).", "Counting from the valence-band top, the study from r²SCAN+rVV10's energies, in HSE06's gap of 1.4 eV, has (+1/0) at 0.76 eV; (0/−1) at 1.36 eV. That puts (+1/0) 0.63 eV and (0/−1) 0.03 eV below HSE06's conduction-band bottom.", "At a charge of +1, it has 3 Mo at 2.21 Å, where Se had 3 Mo at 2.51 Å, and lies 0.5 Å off the site. At a charge of 0, with one unpaired electron and 74% of the atoms' spin on one Mo, it has 2 Mo at 2.14 Å, where Se had 3 Mo at 2.51 Å, and lies 0.5 Å off the site.", "The defect's own relaxation in DD-RSH-CAM gained 0.00 eV at +1, 0.01 eV at 0 and 0.02 eV at −1.", "At a charge of +1 the defect can capture an electron from the conduction-band bottom, which frees 0.86 eV. The atoms then move, by 3.0 amu^½ Å in mass-weighted distance, and give 0.33 eV to phonons, so the emission peaks at 0.53 eV. By the forces that set off that motion, the phonons' mean energy is 14 meV, and so the Huang–Rhys factor is 23. That makes the band 0.16 eV wide at half its height in the cold, and 0.31 eV at 300 K. The two states' parabolas cross 0.21 eV up, which is the classical barrier to capture without light. Any error in DD-RSH-CAM's gap passes into these energies. Stiff modes rule the phonons' mean energy, so the Huang–Rhys factor is a lower bound. This hybrid's light wasn't checked against measurement.", "The remaining notes are on the crystal's structure and ground state.", "At its size, the gap in r²SCAN+rVV10 is typically 20 to 40% too narrow, by our tests, and can be under half the real one."]}, "run_times": {"this_property": ["Our DFT code, r²SCAN DFPT permittivity and Born charges with their ground state (6 atoms, 300 k-points, 300-point k-mesh for the density and further k-points of its own for the field's response): 25 s on 16 vCPUs (Intel Xeon).", "Our DFT code, RPA@r²SCAN dielectric matrix at one q-point with its ground state (6 atoms, 9 k-points, 1,112 empty bands, 150 eV screening cutoff): 13 s on 16 vCPUs (Intel Xeon).", "Our DFT code, DD-RSH-CAM single point, 2 runs (6 atoms, 128 k-points): 33 to 66 s each on 16 vCPUs (Intel Xeon).", "Our DFT code, DD-RSH-CAM's screened stand-in single point with band energies (6 atoms, 128 k-points, bands at 3 k-points): 2.2 min on 16 vCPUs (Intel Xeon).", "Our DFT code, r²SCAN single point, 2 runs (6 atoms): 9 s (98 k-points) and 13 s (363 k-points) on 4 vCPUs (Intel Xeon).", "Our DFT code, r²SCAN single point with band energies, 3 runs (6 atoms): from 6 s (243 k-points, bands at 4 k-points) to 12 s (98 k-points, bands at 18 k-points) on 4 vCPUs, summing to 26 s.", "Our DFT code, HSE06 single point with band energies (6 atoms, 128 k-points, bands at 3 k-points): 28 s on 16 vCPUs (AMD EPYC).", "Our DFT code, r²SCAN DFPT Γ-point phonons, permittivity and Born charges with their ground state (6 atoms, 300 k-points, 300-point k-mesh for the density and further k-points of its own for the field's response): 25 s on 16 vCPUs (AMD EPYC).", "pydefect, finite-size charge corrections, 16 runs: 2 to 4 s each on 4 vCPUs, summing to 39 s.", "Its runs, timed or not, include those on the perfect crystal, and the semilocal search for the defect's structures."]}}